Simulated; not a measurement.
{"material": "amorphous Ga₀.₉Ti₀.₁O₁.₅₅ on InAlAs₂", "family": "amorphous insulators on silicon, germanium and other cubic channels", "design": {"channel": "InAlAs2", "host": "Ga", "guest": "Ti", "share": 0.1, "nitrogen": 0}, "what": "one periodic stack of amorphous Ga₀.₉Ti₀.₁O₁.₅₅ and InAlAs₂(001), with two interfaces", "formula": "Al24Ga58In24Ti6As40O111", "method": "A stack is periodic, with two abrupt interfaces on InAlAs₂(001), and has no native oxide, interlayer, hydrogen or fixed charge. Both of the channel's faces end in Al and In. The insulator has just enough extra anions to take the electrons of the faces' cut bonds. The channel is an unstrained, ordered cell of eight atoms, and not a random alloy. The insulator was melted and quenched between the faces by the learned potential PET-MAD, with every mass set to 25 u, under restraints that keep the channel whole, its back bonds free of anions, the anions apart and the film unpolarised. Then r²SCAN relaxed it for up to about eight steps at one k-point, with the channel's inner planes held, and lined up the two sides by the potentials at their atoms. The insulator's edges are medians over 6 cells of the glass alone, which PET-MAD quenched and r²SCAN relaxed. They are from PBE0 with 1/ε∞ of exact exchange, in one snapshot of PET-MAD's zero-point and 300 K vibrations. The channel's edges are HSE06's at r²SCAN's lattice, with the valence edge raised as spin–orbit coupling raises r²SCAN's. The code is our DFT code, but for the channel's lattice and spin–orbit shift and the glass's ε∞, which are VASP's.", "check_against_measurements": {"summary": "This method failed its check, against internal photoemission from one group on 12 channels and photoemission from seven groups on silicon. Between channels, a change in the insulator's conduction edge over the channel's valence edge was 0.68 eV off (root mean square), where 0.5 was allowed and predicting no change gives 0.70. A change of insulator was 0.69 eV off for electrons, against 0.64, and 0.87 for holes, against 0.92. Without silica, both were about twice as far off as predicting no change. Against internal photoemission, the conduction edges of insulators other than silica lay 0.5 eV too low on silicon, on average, and 0.5 eV too high on germanium. Barriers for holes were 0.7 eV too high on average, and Al₂O₃'s and HfO₂'s on silicon 0.9 to 2.3 eV too high. Nine of the alloy channels weren't compared, SiGe among them. The channel's gap, which the barrier for electrons subtracts, is unchecked, as are the density, the permittivity and the bonds.", "properties": {}}, "caveats": ["The potential feels no long-range field, and it sets where the ions near the interface end up, and so the interface's dipole. Melting eight pairs again in r²SCAN moved their mean barriers by up to 0.7 eV, and the standard errors leave that out.", "A stack has a gap if r²SCAN gives it over 0.3 eV at its one k-point. The others are averaged in, and the mean is unsound if they are the majority.", "By our own rule, a cell is partly crystallised if its cations' strongest Bragg peak is over half a perfect crystal's. Glassy ones have 0.15 to 0.4 of it, and some lie between.", "The hybrid's gaps of these glasses can miss those of real films by about 2 eV either way. Silica's is 9.9 eV against a measured 8.9 (Afanas'ev and Stesmans, 2000)."], "this_stack": {"electron_barrier_ev": -0.169, "hole_barrier_ev": 3.646, "r2scan_gap_at_one_k_point_ev": 0.975}, "mean_of_all_stacks": {"electron_barrier_ev": 0.119, "hole_barrier_ev": 3.359, "percent_with_a_gap": 100.0}, "partly_crystallised": false, "strongest_bragg_peak_of_the_cations": 0.167, "mean_atom_of_the_channel_faces": {"bonds_to_insulator_anions": 2.125, "bonds_to_insulator_cations": 0.125, "bonds_along_the_face": 0.0, "share_with_under_four_bonds": 0.0}, "largest_force_left_ev_angstrom": 0.099, "quench_ps": 14.7, "structure_from_learned_potential": {"lattice_angstrom": [[11.771, 0.0, 0.0], [0.0, 11.771, 0.0], [0.0, 0.0, 33.009]], "sites_fractional": [["Al", 0.975, 0.9681, 0.4526], ["In", 0.2877, 0.2652, 0.4354], ["Al", 0.0292, 0.5135, 0.4576], ["In", 0.2441, 0.7312, 0.4432], ["Al", 0.5315, 0.9675, 0.4567], ["In", 0.7241, 0.2266, 0.4551], ["Al", 0.4864, 0.5063, 0.434], ["In", 0.7205, 0.7032, 0.4501], ["As", 0.1108, 0.3716, 0.4061], ["As", 0.4019, 0.1121, 0.3983], ["As", 0.1072, 0.8694, 0.404], ["As", 0.376, 0.63, 0.391], ["As", 0.6164, 0.3678, 0.4025], ["As", 0.8826, 0.1235, 0.4086], ["As", 0.6184, 0.8576, 0.4003], ["As", 0.8945, 0.6169, 0.4076], ["Al", 0.9956, 0.2475, 0.36], ["In", 0.2476, 0.9998, 0.3588], ["Al", 0.9956, 0.7461, 0.3584], ["In", 0.2387, 0.4906, 0.3556], ["Al", 0.4998, 0.2475, 0.3559], ["In", 0.7509, 0.999, 0.3595], ["Al", 0.5005, 0.7528, 0.3537], ["In", 0.7541, 0.4979, 0.3593], ["As", 0.1142, 0.125, 0.312], ["As", 0.3858, 0.375, 0.312], ["As", 0.1142, 0.625, 0.312], ["As", 0.3858, 0.875, 0.312], ["As", 0.6142, 0.125, 0.312], ["As", 0.8858, 0.375, 0.312], ["As", 0.6142, 0.625, 0.312], ["As", 0.8858, 0.875, 0.312], ["Al", 0.0, 0.0, 0.2674], ["In", 0.25, 0.25, 0.2674], ["Al", 0.0, 0.5, 0.2674], ["In", 0.25, 0.75, 0.2674], ["Al", 0.5, 0.0, 0.2674], ["In", 0.75, 0.25, 0.2674], ["Al", 0.5, 0.5, 0.2674], ["In", 0.75, 0.75, 0.2674], ["As", 0.1142, 0.375, 0.2229], ["As", 0.3858, 0.125, 0.2229], ["As", 0.1142, 0.875, 0.2229], ["As", 0.3858, 0.625, 0.2229], ["As", 0.6142, 0.375, 0.2229], ["As", 0.8858, 0.125, 0.2229], ["As", 0.6142, 0.875, 0.2229], ["As", 0.8858, 0.625, 0.2229], ["Al", 0.0, 0.25, 0.1783], ["In", 0.25, 0.0, 0.1783], ["Al", 0.0, 0.75, 0.1783], ["In", 0.25, 0.5, 0.1783], ["Al", 0.5, 0.25, 0.1783], ["In", 0.75, 0.0, 0.1783], ["Al", 0.5, 0.75, 0.1783], ["In", 0.75, 0.5, 0.1783], ["As", 0.1142, 0.125, 0.1337], ["As", 0.3858, 0.375, 0.1337], ["As", 0.1142, 0.625, 0.1337], ["As", 0.3858, 0.875, 0.1337], ["As", 0.6142, 0.125, 0.1337], ["As", 0.8858, 0.375, 0.1337], ["As", 0.6142, 0.625, 0.1337], ["As", 0.8858, 0.875, 0.1337], ["Al", 0.004, 0.003, 0.0877], ["In", 0.2464, 0.2552, 0.0853], ["Al", 0.9989, 0.5036, 0.0892], ["In", 0.2523, 0.7484, 0.0877], ["Al", 0.4975, 0.0056, 0.0911], ["In", 0.7577, 0.2422, 0.0902], ["Al", 0.4989, 0.4974, 0.0895], ["In", 0.7541, 0.7468, 0.0899], ["As", 0.1042, 0.3852, 0.0409], ["As", 0.3972, 0.1312, 0.0428], ["As", 0.1304, 0.8896, 0.0432], ["As", 0.3847, 0.6157, 0.0438], ["As", 0.6222, 0.3715, 0.0494], ["As", 0.8894, 0.1249, 0.0424], ["As", 0.62, 0.8842, 0.0523], ["As", 0.8935, 0.6318, 0.044], ["Al", 0.9748, 0.2695, 0.995], ["In", 0.2962, 0.9821, 0.9967], ["Al", 0.004, 0.7723, 0.001], ["In", 0.2194, 0.5296, 0.9953], ["Al", 0.5425, 0.2322, 0.0003], ["In", 0.7509, 0.9931, 0.0018], ["Al", 0.5159, 0.7519, 0.0104], ["In", 0.7585, 0.4922, 0.006], ["Ga", 0.0028, 0.3622, 0.7575], ["Ga", 0.3267, 0.9149, 0.7229], ["O", 0.7196, 0.5759, 0.73], ["O", 0.7317, 0.2885, 0.8175], ["Ga", 0.1347, 0.8648, 0.7683], ["O", 0.2704, 0.3765, 0.7886], ["Ga", 0.4766, 0.589, 0.586], ["O", 0.5395, 0.4362, 0.7731], ["O", 0.7803, 0.8355, 0.5488], ["O", 0.9554, 0.4608, 0.4972], ["O", 0.6263, 0.53, 0.8498], ["Ga", 0.3338, 0.6829, 0.7853], ["Ga", 0.7023, 0.5098, 0.6172], ["Ga", 0.8302, 0.4007, 0.9229], ["O", 0.2252, 0.4365, 0.6298], ["O", 0.5096, 0.3431, 0.9671], ["O", 0.2336, 0.4104, 0.5349], ["O", 0.691, 0.6656, 0.615], ["Ga", 0.7701, 0.2154, 0.5553], ["O", 0.4231, 0.8383, 0.9814], ["O", 0.1667, 0.4692, 0.867], ["O", 0.1101, 0.6912, 0.9769], ["O", 0.737, 0.8069, 0.692], ["O", 0.5194, 0.3161, 0.5266], ["Ga", 0.1377, 0.3789, 0.6735], ["O", 0.4949, 0.1977, 0.6679], ["O", 0.8332, 0.8177, 0.7699], ["O", 0.0375, 0.3997, 0.8095], ["Ga", 0.3814, 0.6595, 0.6904], ["O", 0.8129, 0.7177, 0.9133], ["O", 0.5363, 0.8684, 0.6433], ["Ga", 0.4148, 0.3417, 0.7873], ["O", 0.6247, 0.6876, 0.9842], ["Ga", 0.506, 0.1446, 0.8511], ["O", 0.817, 0.4782, 0.6542], ["O", 0.621, 0.8877, 0.491], ["Ga", 0.032, 0.3641, 0.8678], ["O", 0.7154, 0.9468, 0.9414], ["Ga", 0.2436, 0.3437, 0.5852], ["O", 0.5788, 0.1121, 0.4695], ["Ga", 0.2183, 0.5937, 0.6242], ["O", 0.7609, 0.3141, 0.5095], ["O", 0.6482, 0.1786, 0.7357], ["Ga", 0.7789, 0.4438, 0.7072], ["Ti", 0.3652, 0.8422, 0.6194], ["O", 0.3565, 0.8136, 0.6834], ["Ga", 0.8783, 0.9698, 0.7634], ["O", 0.8056, 0.9286, 0.6211], ["O", 0.2448, 0.3517, 0.9441], ["Ga", 0.8693, 0.3518, 0.623], ["O", 0.2927, 0.8441, 0.7726], ["Ga", 0.0331, 0.1804, 0.6112], ["O", 0.849, 0.0398, 0.7124], ["O", 0.3758, 0.0156, 0.6271], ["O", 0.8022, 0.2473, 0.6645], ["O", 0.2447, 0.9995, 0.5527], ["O", 0.327, 0.7032, 0.4989], ["Ga", 0.6231, 0.4028, 0.8208], ["O", 0.1831, 0.2024, 0.5941], ["O", 0.265, 0.073, 0.9412], ["Ga", 0.806, 0.7067, 0.729], ["Ga", 0.6281, 0.7459, 0.6573], ["O", 0.0315, 0.9688, 0.7487], ["Ti", 0.7555, 0.9398, 0.5092], ["O", 0.7686, 0.0856, 0.5245], ["O", 0.0841, 0.4547, 0.7198], ["O", 0.4778, 0.9586, 0.9089], ["O", 0.9041, 0.2428, 0.5844], ["O", 0.0565, 0.1948, 0.9627], ["O", 0.566, 0.0874, 0.8013], ["Ga", 0.6768, 0.6579, 0.9336], ["O", 0.0189, 0.3291, 0.6425], ["O", 0.3564, 0.0911, 0.8546], ["O", 0.4039, 0.831, 0.5678], ["O", 0.4982, 0.2995, 0.833], ["Ti", 0.5426, 0.5071, 0.7206], ["O", 0.8662, 0.3572, 0.9764], ["O", 0.5705, 0.6748, 0.5522], ["Ga", 0.491, 0.5902, 0.8648], ["Ga", 0.3915, 0.2895, 0.6933], ["Ga", 0.4779, 0.1692, 0.5068], ["O", 0.7892, 0.4383, 0.5779], ["O", 0.5533, 0.4618, 0.6062], ["O", 0.0638, 0.7353, 0.8929], ["O", 0.028, 0.8376, 0.5679], ["O", 0.3736, 0.6537, 0.6222], ["Ga", 0.8473, 0.8716, 0.9253], ["Ga", 0.5095, 0.1143, 0.7508], ["O", 0.4182, 0.4403, 0.7], ["O", 0.2314, 0.6094, 0.684], ["Ga", 0.1248, 0.7745, 0.6644], ["O", 0.3847, 0.2689, 0.5927], ["O", 0.1721, 0.9822, 0.8648], ["Ti", 0.5038, 0.016, 0.6611], ["O", 0.216, 0.8274, 0.6233], ["O", 0.4615, 0.9984, 0.7175], ["O", 0.3351, 0.2273, 0.4952], ["O", 0.6329, 0.3893, 0.6955], ["Ga", 0.1918, 0.1684, 0.7374], ["O", 0.8501, 0.8984, 0.4677], ["O", 0.5568, 0.6103, 0.4637], ["O", 0.661, 0.2352, 0.5954], ["O", 0.4322, 0.4585, 0.8928], ["Ga", 0.3757, 0.9382, 0.529], ["O", 0.2708, 0.5878, 0.9368], ["Ga", 0.1809, 0.2116, 0.9326], ["Ga", 0.6514, 0.2255, 0.6798], ["Ga", 0.9506, 0.9198, 0.608], ["O", 0.9217, 0.9332, 0.8836], ["O", 0.6509, 0.058, 0.6658], ["Ga", 0.535, 0.3126, 0.5831], ["O", 0.5387, 0.6963, 0.9053], ["O", 0.8887, 0.6414, 0.5721], ["O", 0.73, 0.5141, 0.9439], ["O", 0.0164, 0.0438, 0.5843], ["O", 0.8998, 0.6234, 0.834], ["O", 0.1414, 0.2333, 0.8756], ["Ga", 0.7111, 0.1563, 0.7865], ["Ga", 0.3137, 0.9884, 0.8964], ["O", 0.4262, 0.6351, 0.7446], ["O", 0.9545, 0.4853, 0.9017], ["O", 0.0132, 0.1193, 0.6644], ["O", 0.067, 0.6519, 0.6355], ["Ga", 0.9396, 0.7174, 0.7958], ["O", 0.4498, 0.0726, 0.5493], ["O", 0.6183, 0.1218, 0.9768], ["Ga", 0.6025, 0.0542, 0.9248], ["O", 0.4934, 0.1947, 0.9073], ["O", 0.4039, 0.5347, 0.5383], ["Ga", 0.7741, 0.9596, 0.6722], ["O", 0.9522, 0.6433, 0.7443], ["O", 0.1467, 0.5936, 0.4744], ["O", 0.2156, 0.0226, 0.7085], ["Ga", 0.1849, 0.716, 0.9277], ["Ga", 0.0317, 0.6861, 0.5806], ["O", 0.8988, 0.2837, 0.8858], ["Ga", 0.7636, 0.2226, 0.8694], ["Ga", 0.2784, 0.4563, 0.9059], ["Ga", 0.9118, 0.1949, 0.7006], ["O", 0.7554, 0.607, 0.5085], ["O", 0.38, 0.4289, 0.4586], ["Ti", 0.7503, 0.6914, 0.5574], ["O", 0.3724, 0.6442, 0.836], ["O", 0.0599, 0.0021, 0.4921], ["O", 0.54, 0.631, 0.6796], ["O", 0.9058, 0.8606, 0.9776], ["O", 0.0115, 0.8836, 0.6605], ["O", 0.1695, 0.6178, 0.5688], ["Ga", 0.9326, 0.6364, 0.8866], ["O", 0.8613, 0.3401, 0.7355], ["O", 0.2096, 0.1096, 0.7865], ["Ga", 0.1803, 0.4794, 0.8117], ["O", 0.1857, 0.6123, 0.7806], ["O", 0.039, 0.2192, 0.7367], ["O", 0.1296, 0.7724, 0.7208], ["O", 0.053, 0.819, 0.8122], ["Ga", 0.0541, 0.8799, 0.8659], ["O", 0.8346, 0.0764, 0.7985], ["Ga", 0.2384, 0.5751, 0.5213], ["Ga", 0.3783, 0.3799, 0.5116], ["Ga", 0.204, 0.1262, 0.8399], ["Ga", 0.4479, 0.8116, 0.9265], ["Ga", 0.3222, 0.1139, 0.5842], ["Ga", 0.0612, 0.9975, 0.6938], ["Ga", 0.1131, 0.611, 0.7286], ["Ga", 0.0947, 0.9724, 0.543], ["O", 0.6879, 0.3301, 0.9026], ["Ti", 0.5305, 0.3403, 0.9145], ["O", 0.4039, 0.2275, 0.7473], ["O", 0.2361, 0.2658, 0.6938], ["O", 0.3972, 0.9337, 0.4755], ["O", 0.2926, 0.8275, 0.913], ["Ga", 0.4768, 0.6616, 0.5077], ["O", 0.6631, 0.1033, 0.874], ["Ga", 0.8205, 0.4598, 0.5215]]}, "structure_after_r2scan": {"lattice_angstrom": [[11.771, 0.0, 0.0], [0.0, 11.771, 0.0], [0.0, 0.0, 33.009]], "sites_fractional": [["Al", 0.9669, 0.9659, 0.451], ["In", 0.2826, 0.2632, 0.4342], ["Al", 0.0237, 0.5103, 0.4567], ["In", 0.2392, 0.7295, 0.4424], ["Al", 0.5255, 0.9661, 0.4554], ["In", 0.7175, 0.2251, 0.4531], ["Al", 0.4822, 0.5049, 0.4326], ["In", 0.718, 0.7033, 0.448], ["As", 0.1063, 0.3683, 0.4061], ["As", 0.4001, 0.1111, 0.3983], ["As", 0.1044, 0.8689, 0.4038], ["As", 0.3711, 0.6297, 0.3906], ["As", 0.6141, 0.3673, 0.4018], ["As", 0.8782, 0.1233, 0.4081], ["As", 0.6154, 0.8563, 0.4], ["As", 0.892, 0.6173, 0.4071], ["Al", 0.9934, 0.2452, 0.3592], ["In", 0.2466, 0.9982, 0.3585], ["Al", 0.9949, 0.7452, 0.3578], ["In", 0.2356, 0.4874, 0.3554], ["Al", 0.4976, 0.2462, 0.3554], ["In", 0.7486, 0.9973, 0.359], ["Al", 0.498, 0.7507, 0.3533], ["In", 0.7532, 0.4977, 0.3587], ["As", 0.1142, 0.125, 0.312], ["As", 0.3858, 0.375, 0.312], ["As", 0.1142, 0.625, 0.312], ["As", 0.3858, 0.875, 0.312], ["As", 0.6142, 0.125, 0.312], ["As", 0.8858, 0.375, 0.312], ["As", 0.6142, 0.625, 0.312], ["As", 0.8858, 0.875, 0.312], ["Al", 0.0, 0.0, 0.2674], ["In", 0.25, 0.25, 0.2674], ["Al", 0.0, 0.5, 0.2674], ["In", 0.25, 0.75, 0.2674], ["Al", 0.5, 0.0, 0.2674], ["In", 0.75, 0.25, 0.2674], ["Al", 0.5, 0.5, 0.2674], ["In", 0.75, 0.75, 0.2674], ["As", 0.1142, 0.375, 0.2229], ["As", 0.3858, 0.125, 0.2229], ["As", 0.1142, 0.875, 0.2229], ["As", 0.3858, 0.625, 0.2229], ["As", 0.6142, 0.375, 0.2229], ["As", 0.8858, 0.125, 0.2229], ["As", 0.6142, 0.875, 0.2229], ["As", 0.8858, 0.625, 0.2229], ["Al", 0.0, 0.25, 0.1783], ["In", 0.25, 0.0, 0.1783], ["Al", 0.0, 0.75, 0.1783], ["In", 0.25, 0.5, 0.1783], ["Al", 0.5, 0.25, 0.1783], ["In", 0.75, 0.0, 0.1783], ["Al", 0.5, 0.75, 0.1783], ["In", 0.75, 0.5, 0.1783], ["As", 0.1142, 0.125, 0.1337], ["As", 0.3858, 0.375, 0.1337], ["As", 0.1142, 0.625, 0.1337], ["As", 0.3858, 0.875, 0.1337], ["As", 0.6142, 0.125, 0.1337], ["As", 0.8858, 0.375, 0.1337], ["As", 0.6142, 0.625, 0.1337], ["As", 0.8858, 0.875, 0.1337], ["Al", 0.0015, 0.0042, 0.0879], ["In", 0.2456, 0.2555, 0.0855], ["Al", 0.9985, 0.5027, 0.0885], ["In", 0.2503, 0.7508, 0.0891], ["Al", 0.4968, 0.0058, 0.0905], ["In", 0.7574, 0.2423, 0.0902], ["Al", 0.4998, 0.4962, 0.0895], ["In", 0.7531, 0.7473, 0.0898], ["As", 0.1038, 0.3837, 0.0392], ["As", 0.3908, 0.1277, 0.0417], ["As", 0.1248, 0.8874, 0.0436], ["As", 0.3848, 0.62, 0.0447], ["As", 0.6193, 0.3678, 0.0482], ["As", 0.8875, 0.1244, 0.0408], ["As", 0.6191, 0.8844, 0.051], ["As", 0.891, 0.6313, 0.0427], ["Al", 0.9727, 0.2675, 0.993], ["In", 0.2865, 0.9773, 0.9962], ["Al", 0.9997, 0.7736, 0.9999], ["In", 0.2126, 0.5475, 1.0], ["Al", 0.5368, 0.2264, 0.0001], ["In", 0.7466, 0.9939, 0.9997], ["Al", 0.5091, 0.7573, 0.0096], ["In", 0.7602, 0.4855, 0.0056], ["Ga", 0.9973, 0.3542, 0.7561], ["Ga", 0.3178, 0.9087, 0.721], ["O", 0.7106, 0.5687, 0.7279], ["O", 0.7167, 0.2799, 0.8158], ["Ga", 0.125, 0.8542, 0.7662], ["O", 0.2562, 0.3723, 0.7837], ["Ga", 0.4712, 0.5846, 0.5847], ["O", 0.5266, 0.4255, 0.7699], ["O", 0.7774, 0.8281, 0.5463], ["O", 0.9497, 0.4583, 0.4966], ["O", 0.6143, 0.5239, 0.8451], ["Ga", 0.3234, 0.674, 0.7832], ["Ga", 0.6967, 0.5047, 0.6162], ["Ga", 0.8196, 0.395, 0.9214], ["O", 0.2155, 0.4316, 0.6273], ["O", 0.5032, 0.3373, 0.9669], ["O", 0.2277, 0.4076, 0.5332], ["O", 0.6843, 0.6597, 0.614], ["Ga", 0.762, 0.2104, 0.5543], ["O", 0.4096, 0.8356, 0.9804], ["O", 0.1591, 0.4531, 0.8661], ["O", 0.1093, 0.6954, 0.9759], ["O", 0.7293, 0.8003, 0.6902], ["O", 0.5129, 0.3123, 0.5261], ["Ga", 0.1302, 0.374, 0.6712], ["O", 0.4883, 0.1899, 0.666], ["O", 0.8235, 0.8099, 0.7678], ["O", 0.0271, 0.3943, 0.808], ["Ga", 0.3723, 0.6525, 0.6886], ["O", 0.8052, 0.7118, 0.9112], ["O", 0.5269, 0.8617, 0.642], ["Ga", 0.4, 0.3341, 0.7842], ["O", 0.6119, 0.6996, 0.9792], ["Ga", 0.4944, 0.1372, 0.8497], ["O", 0.8099, 0.471, 0.6534], ["O", 0.6126, 0.886, 0.4907], ["Ga", 0.0212, 0.352, 0.8658], ["O", 0.711, 0.9461, 0.9389], ["Ga", 0.2362, 0.3388, 0.5829], ["O", 0.5744, 0.1097, 0.4692], ["Ga", 0.2104, 0.5887, 0.6225], ["O", 0.7546, 0.3089, 0.5086], ["O", 0.6383, 0.1709, 0.7338], ["Ga", 0.7717, 0.4356, 0.7062], ["Ti", 0.3566, 0.8353, 0.6179], ["O", 0.3464, 0.8063, 0.682], ["Ga", 0.8698, 0.9616, 0.7618], ["O", 0.7968, 0.9208, 0.6194], ["O", 0.2672, 0.3132, 0.9346], ["Ga", 0.8621, 0.3458, 0.6216], ["O", 0.2825, 0.8344, 0.77], ["Ga", 0.0257, 0.1748, 0.6095], ["O", 0.8427, 0.0325, 0.7107], ["O", 0.3682, 0.0106, 0.6259], ["O", 0.7954, 0.2409, 0.6632], ["O", 0.2377, 0.9939, 0.5514], ["O", 0.3222, 0.7006, 0.4984], ["Ga", 0.6073, 0.3935, 0.8186], ["O", 0.1753, 0.1975, 0.5918], ["O", 0.2481, 0.0511, 0.9383], ["Ga", 0.7973, 0.6995, 0.727], ["Ga", 0.6194, 0.7401, 0.6556], ["O", 0.0231, 0.9606, 0.7473], ["Ti", 0.7486, 0.9352, 0.5079], ["O", 0.7634, 0.0783, 0.5255], ["O", 0.0737, 0.4476, 0.7173], ["O", 0.471, 0.9486, 0.9076], ["O", 0.8957, 0.2356, 0.5834], ["O", 0.0491, 0.1974, 0.958], ["O", 0.5531, 0.0812, 0.7991], ["Ga", 0.6691, 0.6526, 0.9317], ["O", 0.0118, 0.324, 0.6404], ["O", 0.3471, 0.0798, 0.8535], ["O", 0.3978, 0.8289, 0.5668], ["O", 0.4817, 0.2906, 0.8299], ["Ti", 0.5345, 0.4996, 0.7182], ["O", 0.8618, 0.3539, 0.9746], ["O", 0.5646, 0.6718, 0.5513], ["Ga", 0.4812, 0.5824, 0.8631], ["Ga", 0.3832, 0.2836, 0.6894], ["Ga", 0.4715, 0.1663, 0.5057], ["O", 0.7829, 0.4324, 0.5771], ["O", 0.5477, 0.4575, 0.6047], ["O", 0.0575, 0.7228, 0.8905], ["O", 0.0206, 0.8309, 0.5662], ["O", 0.3658, 0.649, 0.6205], ["Ga", 0.8397, 0.8663, 0.9232], ["Ga", 0.4985, 0.1088, 0.7484], ["O", 0.4124, 0.4339, 0.6954], ["O", 0.2233, 0.5999, 0.6825], ["Ga", 0.1142, 0.7705, 0.6623], ["O", 0.3771, 0.2652, 0.5926], ["O", 0.1667, 0.9654, 0.8607], ["Ti", 0.4964, 0.0104, 0.6591], ["O", 0.2074, 0.8232, 0.6218], ["O", 0.452, 0.9922, 0.7152], ["O", 0.3293, 0.2249, 0.4942], ["O", 0.6261, 0.3812, 0.6941], ["Ga", 0.1882, 0.1629, 0.7351], ["O", 0.8409, 0.8954, 0.4655], ["O", 0.5529, 0.609, 0.4624], ["O", 0.6525, 0.2296, 0.5947], ["O", 0.425, 0.4538, 0.8918], ["Ga", 0.3696, 0.935, 0.5275], ["O", 0.2526, 0.5693, 0.9369], ["Ga", 0.1738, 0.1928, 0.9277], ["Ga", 0.645, 0.2177, 0.6778], ["Ga", 0.9413, 0.913, 0.6058], ["O", 0.9144, 0.9217, 0.8803], ["O", 0.6446, 0.0508, 0.6641], ["Ga", 0.5274, 0.3084, 0.5824], ["O", 0.5312, 0.6886, 0.9022], ["O", 0.8808, 0.6338, 0.5718], ["O", 0.7231, 0.5104, 0.9435], ["O", 0.0099, 0.0371, 0.5835], ["O", 0.8871, 0.6165, 0.8326], ["O", 0.1236, 0.2153, 0.8712], ["Ga", 0.699, 0.1474, 0.7853], ["Ga", 0.3065, 0.9721, 0.894], ["O", 0.4152, 0.6258, 0.7425], ["O", 0.9444, 0.4771, 0.8993], ["O", 0.0057, 0.1153, 0.663], ["O", 0.0593, 0.6471, 0.6338], ["Ga", 0.9281, 0.708, 0.794], ["O", 0.4415, 0.0698, 0.5482], ["O", 0.612, 0.1175, 0.9751], ["Ga", 0.5931, 0.0487, 0.9232], ["O", 0.4866, 0.1842, 0.9059], ["O", 0.3993, 0.5306, 0.5371], ["Ga", 0.7671, 0.9525, 0.6706], ["O", 0.942, 0.6351, 0.7423], ["O", 0.1414, 0.5912, 0.4733], ["O", 0.2068, 0.0161, 0.7062], ["Ga", 0.1797, 0.7043, 0.9252], ["Ga", 0.0237, 0.6793, 0.5787], ["O", 0.8859, 0.277, 0.8838], ["Ga", 0.7496, 0.2185, 0.8682], ["Ga", 0.2706, 0.4404, 0.9056], ["Ga", 0.9046, 0.1891, 0.6995], ["O", 0.7491, 0.6011, 0.5076], ["O", 0.3764, 0.4261, 0.4573], ["Ti", 0.7434, 0.6853, 0.5557], ["O", 0.3607, 0.6296, 0.8333], ["O", 0.0496, 0.9961, 0.4916], ["O", 0.5314, 0.6258, 0.6781], ["O", 0.9028, 0.8591, 0.9746], ["O", 0.002, 0.8798, 0.6588], ["O", 0.1631, 0.6143, 0.5672], ["Ga", 0.9228, 0.628, 0.8851], ["O", 0.8556, 0.3316, 0.734], ["O", 0.2099, 0.1016, 0.7837], ["Ga", 0.171, 0.4723, 0.8112], ["O", 0.1754, 0.6041, 0.7788], ["O", 0.0344, 0.2118, 0.7353], ["O", 0.1177, 0.7632, 0.7185], ["O", 0.043, 0.8078, 0.8097], ["Ga", 0.0467, 0.8669, 0.8637], ["O", 0.8233, 0.068, 0.7961], ["Ga", 0.2331, 0.5726, 0.5198], ["Ga", 0.3733, 0.3773, 0.5101], ["Ga", 0.1956, 0.1115, 0.8371], ["Ga", 0.4439, 0.8022, 0.9264], ["Ga", 0.3145, 0.1091, 0.5829], ["Ga", 0.0516, 0.9931, 0.6924], ["Ga", 0.1047, 0.6025, 0.7268], ["Ga", 0.0879, 0.9659, 0.542], ["O", 0.6745, 0.3264, 0.9012], ["Ti", 0.5166, 0.3318, 0.9146], ["O", 0.3917, 0.2211, 0.7436], ["O", 0.228, 0.2601, 0.6905], ["O", 0.3908, 0.9313, 0.4742], ["O", 0.2905, 0.8096, 0.9089], ["Ga", 0.472, 0.6572, 0.5063], ["O", 0.6533, 0.0964, 0.8713], ["Ga", 0.8142, 0.4547, 0.5203]]}, "definitions": "The barrier for holes is the channel's valence edge less the insulator's, and that for electrons is the insulator's conduction edge less the channel's. By our own rule, the glass's valence edge passes over one filled level for every 20 anions, which in oxides usually puts it 0.2 to 0.7 eV under the highest, and with nitrogen can put it further. Its conduction edge passes over up to as many empty levels that are spread over fewer than ten atoms.", "run_times": ["r²SCAN and HSE06 on the channel's crystal in our DFT code (8 atoms): 322 s on 16 vCPUs (Intel Xeon).", "melt, quench and vibrations of the glass with PET-MAD, 6 runs (120 atoms): 1,070 to 3,274 s each on 4 vCPUs (AMD EPYC, Intel Xeon).", "r²SCAN relaxation of the glass in our DFT code, 6 runs (120 atoms): 166 to 704 s each on 16 vCPUs (AMD EPYC, Intel Xeon).", "levels of the glass in our DFT code, once with HSE06 and twice with dielectric-dependent PBE0, 6 runs (120 atoms): 421 to 1,448 s each on 16 vCPUs (AMD EPYC, Intel Xeon).", "melt and quench of the insulator on the channel with PET-MAD, 10 runs (263 atoms): 583 to 2,825 s each on 16 vCPUs (AMD EPYC, Intel Xeon).", "r²SCAN relaxation of the stack in our DFT code, 10 runs (263 atoms): 262 to 551 s each on 16 vCPUs (AMD EPYC, Intel Xeon)."]}